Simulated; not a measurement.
{"formula": "BiCrF5", "space_group": "C2/c", "property": "magnetic ordering temperature, exchange couplings and magnons", "method": {"name": "r²SCAN+U (U = 1 eV on Cr) fit to collinear orders' energies, with a classical Monte Carlo", "program": "The DFT code and UppASD 6.0.2", "known_error": "On oxides and fluorides with a U it was mostly too low, and came within a quarter of the measured ordering temperature for 7 of 9 in our first test but only 1 of 11 in a second, where it gave 0.1 to 2 times the measured one, and it was far too high for a ferromagnetic iodide."}, "notes": ["These values belong to the calculated collinear order, which may well not be the real one, and another order would have others.", "The couplings are from the energies of collinear orders, with the relaxed crystal held. 14 runs were made, in cells of up to 28 atoms. The k-meshes have 24 to 45 points.", "The Curie–Weiss temperature is much rougher than an ordering temperature, and can have the wrong sign where couplings compete.", "A coupling's neighbours are the number of such pairs that an atom of its first site has, on average.", "With the same couplings, quantum spins S would have mean-field and Curie–Weiss temperatures (S + 1)/S times as large as these classical ones.", "With a U the couplings and magnons may still be too strong. Classical spins order too low, which can hide that in the temperature.", "The values leave out spin–orbit coupling.", "The remaining notes are on the crystal's structure and ground state.", "In our tests on five chlorides and bromides, the gap in r²SCAN with a U was up to 1.5 eV too narrow. We have tested no fluoride, whose gap may be several eV too narrow.", "With spin–orbit coupling a gap in r²SCAN+U is usually too narrow, so it needn't be nearer the real one than the gap without.", "r²SCAN+U can choose the wrong magnetic order, or give one to a crystal that really has none."], "caution": "Some of these results are doubtful; see the notes after them.", "structure": {"cell": {"a": 9.121, "b": 7.379, "c": 7.493, "beta": 113.82}, "sites": [["Bi", "4e", 0, 0.4485, 0.25], ["Cr", "4a", 0, 0, 0], ["F", "4e", 0, 0.0986, 0.25], ["F", "8f", 0.0011, 0.3264, 0.945], ["F", "8f", 0.2351, 0.0117, 0.6198]], "relaxed_in": "r²SCAN+U (U = 1 eV on Cr)", "starting_structure": "a calculated one from the Alexandria database"}, "values": {"neel_temperature_K": null, "mean_field_temperature_K": 5.8, "curie_weiss_temperature_K": -7.0, "model_keeps_the_order": null, "magnon_bandwidth_meV": null, "mean_spins_with_what_they_induce_μB": {"Cr": 4.0}, "chief_couplings": [{"pair": "Cr–Cr", "distance_Å": 3.75, "neighbours": 2, "spins": "opposed", "J_meV": -0.52}, {"pair": "Cr–Cr", "distance_Å": 5.87, "neighbours": 2, "spins": "half opposed", "J_meV": -0.07}, {"pair": "Cr–Cr", "distance_Å": 5.89, "neighbours": 4, "spins": "half opposed", "J_meV": -0.04}, {"pair": "Cr–Cr", "distance_Å": 7.38, "neighbours": 2, "spins": "opposed", "J_meV": -0.23}]}, "ground_state": {"method": "r²SCAN+U", "program": "dft", "energy_above_hull_meV_per_atom": 136, "magnetic_order": "antiferromagnetic"}, "notes_on_the_results": {"notes": ["They are fitted to E = −Σ J e·e over pairs of unit vectors, so a positive J favours parallel spins. There are 6 couplings, out to 7.5 Å, which take in those of longer bonds. Of the couplings, 2 are too small to tell from none, and taken as none. The fit misses the energies by 0.04 meV per spin, where those energies span 1.6 meV per spin. So large a misfit could hide weak couplings that matter, so the results are rough.", "All of one atom's couplings add up to: Cr +1.50 meV. In such a sum each counts as positive where it favours this order. In the model, parallel spins lie 1.7 meV per spin above this order, with the structure held.", "Cooled in UppASD, the model ends in a spiral or canted state, under 0.01 meV per spin below this order. That gain is 0.6% of the cooled state's energy. In that state the Cr–Cr pairs at 5.89 Å that are opposed in this order have a mean cosine of 0.00, and the Cr–Cr pairs at 5.89 Å that are parallel in this order have a mean cosine of 0.00. The gain is under twice what the fit misses its own energies by, so it doesn't show which state is really lower.", "In a classical Monte Carlo (UppASD) the cooled state orders at 2.6 K, against 5.8 K in mean field. Since that state isn't the collinear order that was calculated, only the mean-field figure, which is nearly the same for both, is given as a value. In one direction the order has next to no stiffness, so the Monte Carlo's figure depends much on the shape of the sample that was simulated, and isn't given as a value."]}, "run_times": {"this_property": ["r²SCAN+U single point, 12 runs (28 atoms, spin-polarised): from 10 s (3×3×3 k-mesh) to 17 s (24 k-points) on 16 vCPUs (AMD EPYC), summing to 2.8 min.", "r²SCAN+U single point, 2 runs (14 atoms, 45 k-points, spin-polarised): 18 to 22 s each on 4 vCPUs (AMD EPYC).", "UppASD, classical Heisenberg Monte Carlo temperature scan with the model's ground state (4 spins and 20 couplings per cell, supercells of some thousands of spins): 51 s on 16 vCPUs (AMD EPYC).", "Together these used 61 vCPU-minutes."]}}